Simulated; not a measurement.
{"formula": "LiEuP3O9", "space_group": "P-1", "property": "band gap", "method": {"name": "HSE06, without phonons or spin–orbit coupling", "program": "our DFT code", "known_error": "In our tests on three rock-salt chalcogenides of divalent europium, HSE06's gap was 1 to 1.5 eV narrower than the measured one, and we have no test on its other compounds."}, "notes": ["With divalent europium this gap depends on the code: VASP's is usually about 0.3 eV narrower than our DFT code's.", "HSE06 with spin–orbit coupling isn't set up here for magnets.", "Coordinates of k are in the reciprocal axes of the conventional cell.", "The remaining notes are on the crystal's structure and ground state.", "r²SCAN can make the volume of a compound of divalent Eu 5% too small.", "r²SCAN puts europium's filled 4f states too high, so the real gap may be much wider than r²SCAN's.", "r²SCAN can choose the wrong magnetic order, or give one to a crystal that really has none."], "caution": "The crystal's structure or ground state is in some doubt; see the notes after the results.", "values": {"band_gap_eV": 3.1, "gap_type": "direct", "valence_top_at": "Γ", "conduction_bottom_at": "Γ", "least_direct_gap_eV": 3.1, "band_gap_with_spin_orbit_eV": null}, "structure": {"cell": {"a": 6.779, "b": 7.193, "c": 7.378, "alpha": 83.43, "beta": 80.38, "gamma": 81.52}, "sites": [["Li", "2i", 0.0337, 0.1747, 0.1738], ["Eu", "2i", 0.4846, 0.7713, 0.849], ["P", "2i", 0.0883, 0.6144, 0.2168], ["P", "2i", 0.2712, 0.8445, 0.4421], ["P", "2i", 0.3496, 0.2852, 0.7668], ["O", "2i", 0.1244, 0.7491, 0.0492], ["O", "2i", 0.1456, 0.3555, 0.6903], ["O", "2i", 0.1499, 0.4085, 0.2039], ["O", "2i", 0.1817, 0.6711, 0.3852], ["O", "2i", 0.2085, 0.8559, 0.644], ["O", "2i", 0.2435, 0.0141, 0.3089], ["O", "2i", 0.3342, 0.1145, 0.9023], ["O", "2i", 0.4327, 0.4399, 0.8357], ["O", "2i", 0.4882, 0.2311, 0.5753]], "relaxed_in": "r²SCAN", "starting_structure": "a guess, made by putting other elements into another crystal's structure, and relaxing or resizing it with learned potentials"}, "ground_state": {"method": "r²SCAN", "program": "our DFT code", "energy_above_hull_meV_per_atom": 21, "band_gap_eV": 0.85, "magnetic_order": "ferromagnetic", "kind_of_order_is_decided_in_this_method": false}, "notes_on_the_results": {"notes": ["Both edges belong to the majority spin.", "The valence bands are as high at the zone-boundary point k = (0.5, 0.5, 0), to within 0.01 eV.", "The remaining notes are on the crystal's structure and ground state.", "Going by its formulas, the lowest mixture of competing phases holds more trivalent Eu than the crystal does. r²SCAN binds that ion too weakly, and so puts the crystal too low against that mixture.", "The magnetic order is undecided, since the lowest states are too close to rank with confidence.", "The gap depends on the order: in r²SCAN and on the same k-points, another state, with opposed spins and no net moment, has a gap that is 0.07 eV wider."]}, "run_times": {"this_property": ["Our DFT code, HSE06 single point with band energies (28 atoms, 3×3×3 k-mesh, bands at 9 k-points, spin-polarised): 4.3 min on 16 vCPUs (Intel Xeon)."]}}